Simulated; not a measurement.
{"formula": "Pd2CuGe4", "space_group": "R-3m", "property": "plasma frequency and Fermi velocity", "method": {"name": "r²SCAN", "program": "The DFT code and BoltzTraP2 26.3.1", "known_error": "In our tests on 28 metals, its plasma frequencies missed the measured ones by 13% in the median and were mostly too high, most of all in the magnets Fe and FeSn, at 1.7 and 2.6 times the measured."}, "notes": ["BoltzTraP2 interpolated the bands from 1344 irreducible k-points. The sums over the Fermi surface are at 300 K, without spin–orbit coupling. The plasma frequency is Drude's, unscreened. All electrons are taken to have one mean free path λ, which isn't calculated. Correlations that make electrons heavier are left out."], "values": {"plasma_frequency_eV": 6.35, "rms_fermi_velocity_1e5_m_per_s": 8.81, "resistivity_times_mean_free_path_1e-16_ohm_m2": 11.3, "lowest_plasma_frequency_eV": 5.43, "highest_plasma_frequency_eV": 6.76, "resistivity_times_mean_free_path_along_best_axis_1e-16_ohm_m2": 10.1, "resistivity_times_mean_free_path_along_worst_axis_1e-16_ohm_m2": 15.2}, "structure": {"cell": {"a": 3.934, "c": 26.588}, "sites": [["Pd", "6c", 0, 0, 0.0969], ["Cu", "3a", 0, 0, 0], ["Ge", "6c", 0, 0, 0.1961], ["Ge", "6c", 0, 0, 0.3773]], "relaxed_in": "r²SCAN", "starting_structure": "a calculated one from the Alexandria database"}, "ground_state": {"method": "r²SCAN", "program": "dft", "energy_above_hull_meV_per_atom": 141, "magnetic_order": "none"}, "notes_on_the_results": {"notes": ["The plasma frequency is 6.76 eV in the ab plane and 5.43 along c, with a root mean square of 6.35. On their own k-mesh, these sums have 0.34 states per eV and atom at the Fermi level.", "The resistivity times λ is 10.1 × 10⁻¹⁶ Ω m² in the ab plane and 15.2 along c, with a harmonic mean of 11.3."]}, "run_times": {"this_property": ["r²SCAN single point with band energies (7 atoms, 432 k-points, bands at 80 k-points): 20 s on 4 vCPUs (Intel Xeon).", "r²SCAN single point with band energies, 6 runs (7 atoms, 432 k-points): from 6 s (bands at 264 k-points) to 18 s (bands at 1,344 k-points) on 16 vCPUs, summing to 78 s.", "BoltzTraP2, band interpolation and Boltzmann transport, 4 runs (7 atoms, 7 bands): from 10 s (80 irreducible k-points) to 19 s (1,344 irreducible k-points) on 4 vCPUs (AMD EPYC), summing to 54 s.", "Together these used 26 vCPU-minutes."]}}